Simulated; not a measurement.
{"formula": "InPO4·2H2O", "space_group": "P2_1/c", "property": "a calculation that gave no result", "of": {"calculation": "Bader's analysis"}, "method": {"name": "Bader's analysis, for the crystal as relaxed in r²SCAN", "program": "dft"}, "notes": ["The remaining notes are on the crystal's structure and ground state.", "The gap in r²SCAN is typically 20 to 30% too narrow, by our tests."], "caution": "The crystal's structure or ground state is in some doubt; see the notes after the results.", "structure": {"cell": {"a": 5.385, "b": 10.391, "c": 10.084, "beta": 118.81}, "sites": [["In", "4e", 0.1229, 0.1714, 0.2111], ["H", "4e", 0.0869, 0.0394, 0.7419], ["H", "4e", 0.3751, 0.1546, 0.5288], ["H", "4e", 0.3589, 0.5466, 0.2891], ["H", "4e", 0.4035, 0.6857, 0.0258], ["P", "4e", 0.2676, 0.6431, 0.6742], ["O", "4e", 0.06, 0.6666, 0.7362], ["O", "4e", 0.161, 0.7091, 0.5193], ["O", "4e", 0.1506, 0.5501, 0.2402], ["O", "4e", 0.2961, 0.4966, 0.66], ["O", "4e", 0.42, 0.1377, 0.447], ["O", "4e", 0.4413, 0.2011, 0.7146]], "relaxed_in": "r²SCAN", "starting_structure": "a measured one from the Crystallography Open Database"}, "ground_state": {"method": "r²SCAN", "program": "dft", "energy_above_hull_meV_per_atom": 0, "magnetic_order": "none"}, "notes_on_the_results": {"notes": ["The DFT code has no result, since this run didn't finish.", "The remaining notes are on the crystal's structure and ground state.", "The crystal's relaxation moved far from the starting structure."]}, "run_times": {"this_calculation": ["r²SCAN single point with Bader charges, stopped by an error, 3 runs (48 atoms, 84 k-points): 5.7 to 7.2 min each on 16 vCPUs (AMD EPYC), summing to 19 min."]}}